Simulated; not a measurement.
{"material": "amorphous Si₀.₉Hf₀.₁O₂ on 4H-SiC", "family": "amorphous insulators on GaN and silicon carbide", "design": {"channel": "4H-SiC", "host": "Si", "guest": "Hf", "share": 0.1, "nitrogen": 0}, "what": "one cell of amorphous Si₀.₉Hf₀.₁O₂", "formula": "Hf4O76Si34", "method": "Quenched from the melt with the learned potential PET-MAD, which also gave the vibrations, and relaxed with its cell in r²SCAN (our DFT code). The gap with vibrations is from one snapshot, so its difference from the gap at rest is noisy. A gap is at Γ. It passes over one filled level for every 20 anions, and up to as many empty ones that are spread over fewer than ten atoms. The optical permittivity is from r²SCAN in VASP.", "check_against_measurements": {"summary": "Barriers for holes were compared with 18 photoemission values from three groups, mostly of simple oxides on GaN. A change of insulator within one group's values was 0.63 eV off, against 1.03 eV for predicting no change, but among the metal oxides alone it was hardly better than predicting no change. Barriers for electrons failed the same check (1.6 eV off, no better than no change), and oxynitrides, the interface's own dipole and the other properties are unchecked.", "properties": {"barrier for holes": {"bar": "missed, with an error in a change of 0.63 eV, where 0.5 was allowed and predicting no change gives 1.03", "least_change_taken_as_resolved": "0.65 eV"}}, "failed": {"barrier for electrons": "an error in a change of 1.63 eV, against a bar of 0.50 and 1.60 for predicting no change"}}, "known_limit": "Against 12 measured cases on GaN and SiC, ten of this method's conduction edges were within about 0.8 eV, as often high as low. MgO's was about 3 eV too low, and that of an oxide of Al and Ti 1.5 eV too high. So a change in the barrier for electrons between insulators was no better than predicting none.", "caveats": ["By our own rule, a cell is partly crystallised if its cations' strongest Bragg peak is over half a perfect crystal's. Glassy ones have 0.15 to 0.4 of it, and some lie between.", "The hybrid's gaps of these glasses can miss those of real films by about 2 eV either way. Silica's is 9.9 eV against a measured 8.9 (Afanas'ev and Stesmans, 2000), and MgO's barriers on GaN are 2.3 eV for holes and 0.1 for electrons, against a measured 1.2 and 2.8 (Supardan and colleagues, 2019)."], "quench_ps": 13.8, "partly_crystallised": false, "density_g_cm3": 2.445, "optical_permittivity_zz": 2.069, "gap_ev": {"r2scan": 6.332, "hse06": 7.412, "dielectric_dependent_pbe0": 10.627, "dielectric_dependent_pbe0_with_vibrations": 9.43}, "cations": {"Hf": {"anions_around": 4.75, "median_bond_angstrom": 1.968}, "Si": {"anions_around": 3.971, "median_bond_angstrom": 1.621}}, "largest_force_left_ev_angstrom": 0.038, "structure_from_learned_potential": {"lattice_angstrom": [[12.488, 0.0, 0.0], [0.0, 12.488, 0.0], [0.0, 0.0, 12.488]], "sites_fractional": [["O", 0.7839, 0.8969, 0.6844], ["O", 0.2544, 0.1163, 0.6999], ["O", 0.8952, 0.439, 0.5029], ["O", 0.2878, 0.9523, 0.2953], ["Si", 0.3555, 0.5678, 0.8049], ["Si", 0.0338, 0.946, 0.5677], ["Si", 0.8234, 0.2178, 0.7516], ["Si", 0.1227, 0.5076, 0.2706], ["O", 0.9643, 0.3306, 0.0578], ["O", 0.0146, 0.4062, 0.6691], ["O", 0.1998, 0.9986, 0.8604], ["Si", 0.8219, 0.0117, 0.4452], ["O", 0.9332, 0.9608, 0.4879], ["O", 0.1342, 0.2448, 0.5896], ["O", 0.5289, 0.2474, 0.9435], ["Si", 0.8953, 0.8916, 0.7516], ["Si", 0.5758, 0.5776, 0.8707], ["O", 0.0011, 0.6281, 0.5001], ["O", 0.8835, 0.1402, 0.1483], ["Si", 0.4822, 0.9603, 0.6825], ["O", 0.0461, 0.0616, 0.2656], ["Si", 0.918, 0.0685, 0.2466], ["O", 0.1929, 0.0057, 0.0666], ["Si", 0.4296, 0.1088, 0.5028], ["O", 0.3595, 0.5575, 0.4932], ["O", 0.4013, 0.9903, 0.7784], ["Si", 0.2908, 0.6014, 0.3924], ["O", 0.6082, 0.6438, 0.9787], ["O", 0.3406, 0.3519, 0.9158], ["O", 0.6724, 0.9827, 0.1931], ["O", 0.3463, 0.1497, 0.8901], ["O", 0.9528, 0.7774, 0.7861], ["O", 0.8742, 0.9215, 0.8795], ["Si", 0.0516, 0.423, 0.0604], ["O", 0.6492, 0.4783, 0.835], ["O", 0.939, 0.6869, 0.1875], ["O", 0.4521, 0.2721, 0.7509], ["O", 0.5953, 0.3816, 0.6453], ["O", 0.8554, 0.1023, 0.358], ["Si", 0.0812, 0.726, 0.4665], ["Si", 0.7599, 0.9061, 0.2545], ["Si", 0.4921, 0.3028, 0.6307], ["O", 0.9077, 0.7244, 0.9866], ["O", 0.4664, 0.7184, 0.1205], ["O", 0.9958, 0.5393, 0.0394], ["O", 0.4012, 0.36, 0.5587], ["O", 0.452, 0.5403, 0.8885], ["O", 0.7453, 0.2236, 0.9951], ["Si", 0.9085, 0.6283, 0.0736], ["O", 0.4991, 0.816, 0.306], ["Si", 0.4158, 0.2564, 0.8735], ["Si", 0.2254, 0.4017, 0.879], ["O", 0.2296, 0.4967, 0.3428], ["O", 0.5698, 0.6644, 0.7736], ["O", 0.0297, 0.088, 0.9687], ["O", 0.1179, 0.4252, 0.1724], ["O", 0.8279, 0.5874, 0.3722], ["Si", 0.5924, 0.9686, 0.0915], ["Hf", 0.9151, 0.1949, 0.0016], ["O", 0.7939, 0.5788, 0.1073], ["Si", 0.4723, 0.7509, 0.7863], ["Si", 0.0521, 0.7307, 0.2333], ["O", 0.4921, 0.8326, 0.6902], ["Si", 0.1337, 0.3577, 0.6546], ["O", 0.8789, 0.9444, 0.2207], ["O", 0.126, 0.0355, 0.5488], ["O", 0.434, 0.9955, 0.5686], ["Si", 0.1174, 0.9943, 0.9614], ["O", 0.472, 0.0817, 0.3848], ["O", 0.1873, 0.3399, 0.7717], ["O", 0.5845, 0.6213, 0.2671], ["Si", 0.2975, 0.0619, 0.8079], ["Si", 0.7254, 0.0123, 0.6639], ["O", 0.9863, 0.96, 0.6881], ["O", 0.8638, 0.2647, 0.6355], ["Hf", 0.7418, 0.6321, 0.2479], ["O", 0.6118, 0.0573, 0.996], ["O", 0.7394, 0.7837, 0.2274], ["O", 0.2066, 0.4436, 0.5888], ["O", 0.6133, 0.8508, 0.0438], ["Si", 0.334, 0.4679, 0.5817], ["Si", 0.6324, 0.1803, 0.9731], ["Si", 0.2029, 0.1344, 0.5832], ["Hf", 0.4406, 0.9603, 0.2887], ["Si", 0.6873, 0.4023, 0.7365], ["Si", 0.4813, 0.699, 0.2512], ["O", 0.4723, 0.7909, 0.9109], ["O", 0.4743, 0.99, 0.1379], ["O", 0.38, 0.5032, 0.6967], ["O", 0.7486, 0.9235, 0.3829], ["Si", 0.9332, 0.5393, 0.4301], ["O", 0.7975, 0.4522, 0.6877], ["O", 0.1022, 0.828, 0.1695], ["Si", 0.9535, 0.8191, 0.913], ["O", 0.2439, 0.5285, 0.8549], ["O", 0.3717, 0.6513, 0.3042], ["O", 0.7848, 0.0948, 0.7431], ["O", 0.5093, 0.1921, 0.5649], ["O", 0.7127, 0.2834, 0.7832], ["Hf", 0.1574, 0.9664, 0.2108], ["O", 0.0812, 0.8255, 0.5496], ["O", 0.1381, 0.3935, 0.9699], ["O", 0.356, 0.6934, 0.774], ["O", 0.7463, 0.052, 0.5425], ["Si", 0.5379, 0.7488, 0.016], ["O", 0.3038, 0.1453, 0.5009], ["O", 0.0145, 0.4929, 0.3398], ["Si", 0.8941, 0.3915, 0.6223], ["O", 0.1322, 0.6295, 0.2256], ["O", 0.9091, 0.2308, 0.8433], ["O", 0.2029, 0.6851, 0.4423], ["O", 0.0627, 0.8743, 0.9551], ["O", 0.6008, 0.0105, 0.697], ["O", 0.0335, 0.7721, 0.3546]]}, "structure_after_r2scan": {"lattice_angstrom": [[12.198, 0.127, 0.244], [0.127, 12.674, -0.129], [0.244, -0.129, 12.681]], "sites_fractional": [["O", 0.7869, 0.9007, 0.6882], ["O", 0.2442, 0.1093, 0.7005], ["O", 0.901, 0.4351, 0.5029], ["O", 0.2861, 0.9634, 0.298], ["Si", 0.3513, 0.576, 0.797], ["Si", 0.0354, 0.9451, 0.5631], ["Si", 0.8334, 0.2197, 0.7554], ["Si", 0.1254, 0.5068, 0.2628], ["O", 0.9589, 0.337, 0.0562], ["O", 0.0184, 0.4087, 0.6686], ["O", 0.1902, 0.9985, 0.8614], ["Si", 0.821, 0.017, 0.4481], ["O", 0.9349, 0.9646, 0.4861], ["O", 0.1377, 0.2429, 0.5893], ["O", 0.5202, 0.2293, 0.9371], ["Si", 0.8992, 0.8922, 0.7527], ["Si", 0.5729, 0.5794, 0.8673], ["O", 0.9939, 0.6263, 0.5037], ["O", 0.8755, 0.1546, 0.1556], ["Si", 0.4872, 0.9647, 0.6935], ["O", 0.0416, 0.0654, 0.2592], ["Si", 0.9105, 0.0778, 0.2461], ["O", 0.1926, 0.0007, 0.0652], ["Si", 0.442, 0.1012, 0.5077], ["O", 0.3639, 0.5451, 0.4806], ["O", 0.3993, 0.9989, 0.786], ["Si", 0.2922, 0.5911, 0.3865], ["O", 0.6064, 0.6413, 0.9747], ["O", 0.3452, 0.3595, 0.9063], ["O", 0.6538, 0.9749, 0.2032], ["O", 0.3235, 0.1604, 0.8864], ["O", 0.9597, 0.7805, 0.7862], ["O", 0.8718, 0.9223, 0.8795], ["Si", 0.0494, 0.4257, 0.055], ["O", 0.6454, 0.4771, 0.8335], ["O", 0.9411, 0.6919, 0.181], ["O", 0.4518, 0.2602, 0.7463], ["O", 0.5997, 0.3737, 0.6488], ["O", 0.8517, 0.1069, 0.363], ["Si", 0.0757, 0.7197, 0.4645], ["Si", 0.7543, 0.9109, 0.2603], ["Si", 0.4978, 0.2959, 0.6304], ["O", 0.9049, 0.7261, 0.9828], ["O", 0.4656, 0.7187, 0.1219], ["O", 0.9973, 0.5426, 0.0339], ["O", 0.4091, 0.3577, 0.5624], ["O", 0.4449, 0.5475, 0.8807], ["O", 0.7378, 0.2177, 0.9936], ["Si", 0.9088, 0.6338, 0.0692], ["O", 0.4915, 0.8138, 0.3061], ["Si", 0.4096, 0.2531, 0.8675], ["Si", 0.2268, 0.4063, 0.8701], ["O", 0.2344, 0.4908, 0.3298], ["O", 0.5724, 0.6666, 0.7746], ["O", 0.0206, 0.085, 0.9805], ["O", 0.1164, 0.4275, 0.1634], ["O", 0.8251, 0.5836, 0.3756], ["Si", 0.5873, 0.9609, 0.0941], ["Hf", 0.9098, 0.2005, 0.0065], ["O", 0.7926, 0.5868, 0.1079], ["Si", 0.4732, 0.7548, 0.7922], ["Si", 0.0543, 0.7283, 0.2331], ["O", 0.4992, 0.8391, 0.7034], ["Si", 0.1395, 0.3564, 0.6512], ["O", 0.8688, 0.9575, 0.2157], ["O", 0.1285, 0.0334, 0.5443], ["O", 0.4469, 0.9951, 0.5787], ["Si", 0.1117, 0.992, 0.9671], ["O", 0.4848, 0.0692, 0.3903], ["O", 0.1948, 0.342, 0.7644], ["O", 0.5884, 0.6248, 0.2641], ["Si", 0.2863, 0.0653, 0.8091], ["Si", 0.7309, 0.0174, 0.6711], ["O", 0.9905, 0.9573, 0.6852], ["O", 0.8752, 0.2648, 0.6397], ["Hf", 0.7482, 0.6377, 0.2523], ["O", 0.614, 0.0499, 0.0049], ["O", 0.7431, 0.788, 0.2388], ["O", 0.2109, 0.44, 0.5835], ["O", 0.6173, 0.8453, 0.0447], ["Si", 0.34, 0.4669, 0.5766], ["Si", 0.626, 0.169, 0.9737], ["Si", 0.2039, 0.13, 0.5837], ["Hf", 0.4428, 0.9592, 0.2887], ["Si", 0.6889, 0.3993, 0.7377], ["Si", 0.4805, 0.6988, 0.2491], ["O", 0.4706, 0.7912, 0.9169], ["O", 0.4627, 0.9817, 0.1351], ["O", 0.3803, 0.5172, 0.6855], ["O", 0.746, 0.9325, 0.3867], ["Si", 0.9318, 0.5369, 0.4322], ["O", 0.7983, 0.4515, 0.6863], ["O", 0.1083, 0.8282, 0.1808], ["Si", 0.952, 0.8205, 0.9123], ["O", 0.238, 0.5312, 0.8455], ["O", 0.3715, 0.6463, 0.3005], ["O", 0.7949, 0.0985, 0.7446], ["O", 0.5206, 0.1884, 0.5612], ["O", 0.7192, 0.2862, 0.7866], ["Hf", 0.1589, 0.9686, 0.2098], ["O", 0.0801, 0.8238, 0.5409], ["O", 0.1367, 0.3933, 0.9615], ["O", 0.3541, 0.7016, 0.7763], ["O", 0.7458, 0.0544, 0.5504], ["Si", 0.5379, 0.7473, 0.0167], ["O", 0.3133, 0.1389, 0.5076], ["O", 0.0175, 0.4955, 0.3386], ["Si", 0.8991, 0.3902, 0.6211], ["O", 0.1358, 0.6267, 0.2204], ["O", 0.9159, 0.2297, 0.8481], ["O", 0.1995, 0.6729, 0.4397], ["O", 0.058, 0.8738, 0.9616], ["O", 0.6043, 0.0183, 0.7128], ["O", 0.0247, 0.7588, 0.3552]]}, "run_times": ["r²SCAN and HSE06 on the channel's crystal in our DFT code (8 atoms): 8 s on 16 vCPUs (Intel Xeon).", "melt, quench and vibrations of the glass with PET-MAD, 6 runs (114 atoms): 2,569 to 2,647 s each on 4 vCPUs (AMD EPYC).", "r²SCAN relaxation of the glass in our DFT code, 6 runs (114 atoms): 123 to 323 s each on 16 vCPUs (AMD EPYC, Intel Xeon).", "levels of the glass in our DFT code, once with HSE06 and twice with dielectric-dependent PBE0, 6 runs (114 atoms): 223 to 369 s each on 16 vCPUs (AMD EPYC, Intel Xeon).", "melt and quench of the insulator on the channel with PET-MAD, 10 runs (288 atoms): 881 to 2,048 s each on 16 vCPUs (AMD EPYC, Intel Xeon).", "r²SCAN relaxation of the stack in our DFT code, 10 runs (384 atoms): 214 to 573 s each on 16 vCPUs (AMD EPYC, Intel Xeon)."]}